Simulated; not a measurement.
{"formula": "Ca2IrSi", "space_group": "Amm2", "property": "orbital make-up of the electronic states", "method": {"name": "r²SCAN, with Löwdin's projections of the states", "program": "our DFT code", "known_error": "In our tests on 61 crystals, our DFT code and VASP agreed within 0.05 eV on a centre and 1 point on a share nine times in ten, but another choice of orbitals often changes a share by 10 to 60% of itself, and typically moves a centre by 0.1 eV, or by 0.3 for an early metal's d and 0.7 for a metal's p."}, "notes": ["Our DFT code projects the states on free atoms' orbitals, made orthogonal by Löwdin's method, and our own script averages over energy, so counts and shares are approximate.", "A shell's centre is the mean energy of the middle 80% of its filled states, over all its element's atoms, and its marks are the means around their 10% and 90% points. Its count includes its share of the bonds, so a formally empty shell has one too.", "Energies are from the Fermi level, and states are counted down to −12 eV, or −17 for Si 3p. A shell may have gaps between its marks, so its centre is a mean and needn't be a level. Weight in a distant band can pull a mark far out, and the centre too.", "Densities of states are of both spins, and are converged to about 5%, except beside narrow peaks and in dips. Those at the Fermi level are averaged over about 0.1 eV, so beside a steep edge they take in its tail.", "The rest of the states lies in shells that aren't named, such as most elements' outer s, or in no orbital, as between the atoms. Most metals' empty p shells aren't projected on, so their neighbours' counts and shares take in part of that weight.", "The empty d shell of Ca is projected on for the shares, and not for the counts.", "The d shell of Ca is wide enough to take in part of the neighbours' states, so its weight at the Fermi level can be too high.", "These states are calculated without spin–orbit coupling, which would split Ir 5d."], "caution": "The crystal's structure or ground state is in some doubt; see the notes after the results.", "structure": {"cell": {"a": 4.137, "b": 4.558, "c": 10.235}, "sites": [["Ca", "2a", 0, 0, 0], ["Ca", "2b", 0.5, 0, 0.29], ["Ir", "2a", 0, 0, 0.6955], ["Si", "2b", 0.5, 0, 0.5972]], "relaxed_in": "r²SCAN", "starting_structure": "a calculated one from the Alexandria database"}, "values": {"filled_shells": {"Ir 5d": {"electrons_per_atom": 8.5, "centre_eV": -2.55, "lower_mark_eV": -4.1, "upper_mark_eV": -1.2}, "Si 3p": {"electrons_per_atom": 3.5, "centre_eV": -2.93, "lower_mark_eV": -4.6, "upper_mark_eV": -0.6}}, "states_at_the_fermi_level_per_eV_per_atom": 0.44, "mean_states_per_eV_per_atom_in_ranges_from_the_fermi_level": {"−1.5 to 0 eV": 0.49, "−0.3 to 0 eV": 0.45, "0 to 0.3 eV": 0.49, "0 to 1.5 eV": 0.62}, "shares_at_the_fermi_level_percent": {"Ca 3d": 29, "Si 3p": 29, "Ir 5d": 25, "the rest": 18}, "states_at_the_fermi_level_per_eV_per_atom_of_its_element": {"Ca 3d": 0.25, "Ir 5d": 0.43, "Si 3p": 0.5}}, "ground_state": {"method": "r²SCAN", "program": "our DFT code", "energy_above_hull_meV_per_atom": 79, "magnetic_order": "none"}, "notes_on_the_results": {"notes": ["Within 1.5 eV of the Fermi level the density of states, per eV and atom and averaged over about 0.1 eV, is highest (0.89) at −1.10 eV. It stays above half of that from −1.33 to −0.88 eV. Within 1.5 eV of the Fermi level it is lowest (0.29) at −0.70 eV.", "The remaining notes are on the crystal's structure and ground state.", "Another structure of this formula, one from Alexandria in space group R3m, lies 35 meV per atom below the crystal."]}, "run_times": {"this_property": ["Our DFT code, r²SCAN single point with density of states, 2 runs (4 atoms, 9×9×9 k-mesh, 16×16×16 k-mesh for the density of states): 18 to 47 s each on 16 vCPUs (Intel Xeon).", "Of these, the runs added for the analysis of the shells (methods run: r²SCAN) used 13 vCPU-minutes.", "Of these, the runs added for the analysis of the Fermi level (methods run: r²SCAN) used 4.8 vCPU-minutes.", "A calculation may also rest on runs that weren't added for it."]}}